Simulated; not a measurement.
{"formula": "BaLaCuSe3", "space_group": "Pnma", "property": "surface energy and band edges", "of": {"face": "(1 0 0)", "termination": "Se, with La at 0.74 Å and Se at 1.68 Å beneath it as cut"}, "method": {"name": "r²SCAN+rVV10 on a slab", "program": "dft"}, "notes": ["The cut isn't flat, but goes round some atoms.", "The cut breaks 6.8 Ba–Se (3.32 Å), 3.4 Cu–Se (2.46 Å) and 3.4 La–Se (2.96 Å) bonds per nm², for the two new faces together.", "The slab is bare and stoichiometric. A learned potential (PET-OMat) chose its cut and starting positions, from which r²SCAN+rVV10 relaxed it.", "The remaining notes are on the crystal's structure and ground state.", "r²SCAN+rVV10 puts Cu's and Ag's filled d levels too high, so such a compound's gap is typically 0.6 to 1.1 eV too narrow, and can close."], "caution": "Some of these results are doubtful; see the notes after them.", "structure": {"cell": {"a": 11.218, "b": 4.275, "c": 13.792}, "sites": [["Ba", "4c", 0.2188, 0.25, 0.005], ["La", "4c", 0.4873, 0.25, 0.7655], ["Cu", "4c", 0.2623, 0.25, 0.2831], ["Se", "4c", 0.0965, 0.25, 0.399], ["Se", "4c", 0.2435, 0.25, 0.6821], ["Se", "4c", 0.4467, 0.25, 0.3795]], "relaxed_in": "r²SCAN+rVV10", "starting_structure": "a calculated one from the Materials Project", "slab": {"atoms": 24, "thickness_A": 11.2, "surface_cell": {"a": 4.27, "b": 13.79, "gamma": 90.0}}}, "values": {"surface_energy_J_per_m2": null, "ionisation_energy_eV": null, "electron_affinity_eV": null}, "ground_state": {"method": "r²SCAN+rVV10", "program": "dft", "energy_above_hull_meV_per_atom": 0, "magnetic_order": "none"}, "notes_on_the_results": {"notes": ["More than 3.5 Å below the face, neighbouring atoms move 0.5 Å against each other as the slab relaxes, so it may no longer be a piece of this crystal. So its figures are unreliable, and none is given as a value.", "The remaining notes are on the crystal's structure and ground state.", "An estimate puts this formula's other structure higher. It rests on a stored DFT result in the DFT code's r²SCAN, shifted by a fit to the scale of the DFT code's r²SCAN+rVV10. Only the shift depends on a structure that a learned potential relaxed."], "on_the_method": {"known_error": "None applies, since it gives no value."}}, "run_times": {"this_property": ["The learned potential PET-OMat, first guess at the structure, which DFT may not use (24 atoms): 12 s on 4 vCPUs (AMD EPYC).", "The learned potential PET-OMat, screening and relaxations of candidate slabs, 4 runs (at most 128 atoms): from 38 s (1 face) to 6.7 min (14 faces) on 16 vCPUs, summing to 9.3 min.", "r²SCAN+rVV10 relaxation in a fixed cell, 4 runs (cell with vacuum): from 27 s (48 atoms, 8 k-points, 4 steps) to 3.2 min (72 atoms, 12 k-points, 6 steps) on 16 vCPUs, summing to 5.2 min.", "r²SCAN+rVV10 relaxation in a fixed cell (24 atoms, 8 k-points, cell with vacuum, 6 steps): 83 s on 4 vCPUs (Intel Xeon Platinum 8488C).", "r²SCAN+rVV10 single point, 4 runs (cell with vacuum): from 13 s (24 atoms, 10 k-points) to 2.3 min (72 atoms, 14 k-points) on 16 vCPUs (Intel Xeon), summing to 3.6 min.", "r²SCAN+rVV10 single point, 6 runs: from 15 s (24 atoms, 6 k-points, cell with vacuum) to 72 s (24 atoms, 10 k-points, cell with vacuum) on 4 vCPUs, summing to 4.1 min.", "r²SCAN+rVV10 single point with band energies, 3 runs: from 17 s (24 atoms, 24 k-points, bands at 1 k-point) to 4.7 min (72 atoms, 14 k-points, bands at 21 k-points, cell with vacuum) on 16 vCPUs, summing to 6.7 min.", "r²SCAN+rVV10 single point with band energies (24 atoms, 12 k-points, bands at 1 k-point): 22 s on 4 vCPUs (Intel Xeon Platinum 8488C).", "HSE06 single point (24 atoms, 24 k-points): 34 s on 32 vCPUs (AMD EPYC).", "HSE06 single point, 2 runs (cell with vacuum): 49 s (24 atoms, 6 k-points) and 3.7 min (48 atoms, 4 k-points) on 16 vCPUs (Intel Xeon).", "Together these used 8.5 vCPU-hours.", "These runs were for 3 cuts of its faces together."]}}